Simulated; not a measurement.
{"formula": "Pd2AuGa8", "space_group": "C2/m", "property": "Bader charges", "method": {"name": "r²SCAN, with Bader's analysis of the density", "program": "our DFT code", "known_error": "In our tests on over 100 crystals, our DFT code's and VASP's mean charges of an element differed by 0.01 e in the median, and by about 0.3 e at most, in perchlorates, where our DFT code's match a calculation with all the electrons."}, "notes": ["Sites are numbered by element in the order of the structure's list, and are given only where an element's atoms differ by 0.05 e or more.", "A Bader charge is not an oxidation state: in a salt it's usually smaller, and in an alloy it also counts how the atoms share the space.", "Our own script averages the atoms' charges, and gives any maximum of the density on a bond between two like atoms of a non-metal or metalloid to those atoms.", "Electrons between the atoms, as in an electride, count as an atom's unless the density has a maximum there.", "The values leave out spin–orbit coupling."], "structure": {"cell": {"a": 6.963, "b": 14.873, "c": 4.8, "beta": 133.28}, "sites": [["Pd", "4g", 0, 0.3426, 0], ["Au", "2a", 0, 0, 0], ["Ga", "4h", 0, 0.0997, 0.5], ["Ga", "4i", 0.4538, 0, 0.7045], ["Ga", "8j", 0.2489, 0.3134, 0.755]], "relaxed_in": "r²SCAN", "starting_structure": "a calculated one from the Alexandria database"}, "values": {"mean_charges_e": {"Pd": -0.82, "Au": -0.89, "Ga": 0.32}, "charges_of_unlike_sites_e": {"Ga1": 0.33, "Ga2": 0.36, "Ga3": 0.29}, "mean_basin_volumes_Å3": {"Pd": 18.9, "Au": 22.2, "Ga": 15.1}}, "ground_state": {"method": "r²SCAN", "program": "our DFT code", "energy_above_hull_meV_per_atom": 74, "magnetic_order": "none"}, "run_times": {"this_property": ["Our DFT code, r²SCAN single point with Bader charges (11 atoms, 480 k-points): 19 s on 16 vCPUs (AMD EPYC)."]}}